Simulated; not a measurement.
{"formula": "Y5ScCu4", "space_group": "P4/mmm", "property": "Bader charges", "method": {"name": "r²SCAN, with Bader's analysis of the density", "program": "our DFT code", "known_error": "In our tests on over 100 crystals, our DFT code's and VASP's mean charges of an element differed by 0.01 e in the median, and by about 0.3 e at most, in perchlorates, where our DFT code's match a calculation with all the electrons."}, "notes": ["Sites are numbered by element in the order of the structure's list, and are given only where an element's atoms differ by 0.05 e or more.", "A Bader charge is not an oxidation state: in a salt it's usually smaller, and in an alloy it also counts how the atoms share the space.", "Our own script averages the atoms' charges, and gives any maximum of the density on a bond between two like atoms of a non-metal or metalloid to those atoms.", "Electrons between the atoms, as in an electride, count as an atom's unless the density has a maximum there.", "The remaining notes are on the crystal's structure and ground state.", "r²SCAN can give a metal moments that are too large, or that the real one lacks, and can choose the wrong order."], "caution": "The crystal's structure or ground state is in some doubt; see the notes after the results.", "values": {"mean_charges_e": {"Y": 1.33, "Sc": -0.27, "Cu": -1.59}, "charges_of_unlike_sites_e": {"Y1": 1.5, "Y2": 1.51, "Y3": 1.06, "Cu1": -1.52, "Cu2": -1.67}, "mean_basin_volumes_Å3": {"Y": 18.6, "Sc": 30.2, "Cu": 25.6}}, "structure": {"cell": {"a": 3.462, "c": 18.822}, "sites": [["Y", "1a", 0, 0, 0], ["Y", "2g", 0, 0, 0.1843], ["Y", "2g", 0, 0, 0.3677], ["Sc", "1d", 0.5, 0.5, 0.5], ["Cu", "2h", 0.5, 0.5, 0.0912], ["Cu", "2h", 0.5, 0.5, 0.278]], "relaxed_in": "r²SCAN", "starting_structure": "a calculated one from the Alexandria database"}, "ground_state": {"method": "r²SCAN", "program": "our DFT code", "energy_above_hull_meV_per_atom": 43, "magnetic_order": "antiferromagnetic", "kind_of_order_is_decided_in_this_method": false}, "notes_on_the_results": {"notes": ["The remaining notes are on the crystal's structure and ground state.", "The magnetic order is undecided, since the lowest states are too close to rank with confidence."]}, "run_times": {"this_property": ["Our DFT code, r²SCAN single point with Bader charges (20 atoms, 196 k-points, spin-polarised): 85 s on 16 vCPUs (AMD EPYC)."]}}